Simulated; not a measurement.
{"film": "phosphosilicate glass with one P to eight Si", "guest": "V", "method": "Plane-wave PAW DFT in our DFT code, at Γ, in fixed periodic cells with one added atom of the guest. Many starts were proposed by a learned potential, and r²SCAN found every structure here, with a cutoff of 330 eV, coarse grids and a held total spin. Energies are single points at those structures, with a free spin and the program's search for lower electronic states, in r²SCAN, r²SCAN+rVV10 and PBEsol at 570 eV, and in HSE06 and DD-PBE0 at 510 eV. (The cutoffs are smooth, and the program's warnings quote their upper ends, 10% higher.) Another method may prefer another site, spin or path than r²SCAN's. DD-PBE0 is PBE0 with 1/ε∞ of exact exchange, here 0.46. A full shell with a wide gap was tested for a magnetic state only in r²SCAN. There is no spin–orbit coupling, and no thermal or zero-point term. A cell's highest filled and lowest empty Kohn–Sham levels are given where they lie at the guest, shifted for its images, which can put them outside the gap.", "cells": "The film is modelled by 5 periodic cells, with no surface, which were chosen from 12 for a low energy and a wide gap. Each was built from chosen groups, with no dangling bond, by Wooten, Winer and Weaire's bond switching on our own rough springs, at a chosen 2.2 g/cm³, so its chemistry is assumed, and a deposited film has more defects. The learned potential PET-MAD-S 1.6 then relaxed each, with or without a brief anneal, and kept whichever of 50 or more local disturbances lowered it, and r²SCAN+rVV10 relaxed it to zero stress. This record uses 3 of them.", "check_against_measurements": "We found no measured energy of solution or charge level to check these against. Ten ions' bonds in silica, two silicate glasses and As₂Se₃ were a mean of 3.7% from those in X-ray absorption, and mostly too long, which missed our mark of 3%. The measured ions have compensating charges nearby, which these lack, and six are in a glass of another composition.", "known_errors": "Cells scatter by a median 0.14 eV, and in 10 trials another seed's first search moved the stablest energy by a mean of 0.15 eV (each about 6% of a typical one), and at worst by 0.65 eV. In cells four times as large, 9 energies at charge +1 moved by a mean of 0.02 eV (about 1%), 16 at +2 by 0.10 eV (2%), and 10 at higher charges by 0.25 eV (5%), and at worst by 0.53 eV. About a tenth of charged sites have a potential that is centred away from the guest, and can be further off. VASP's r²SCAN, at the same structures, differed from 21 energies of solution by a mean of 0.04 eV (1.5%). A search twice as hard found a site over 0.1 eV lower for 16 of 81 charges, and ended that much higher for 3. Real films have rarer and deeper sites, and other defects, than a few small cells do, and their density may differ.", "film_alone": {"atoms_in_a_cell": {"Si": 32, "P": 4, "O": 74}, "density_g_per_cm3": 2.31, "r²SCAN_permittivity_at_Γ_as_a_median_of_three_cells": {"static": 4.0, "optical": 2.19}, "gap_at_Γ_eV": {"r²SCAN": 6.0, "r²SCAN+rVV10": 5.88, "PBEsol": 5.3, "HSE06": 7.1, "DD-PBE0": 10.04}}, "definitions": "An energy of solution is that of moving one atom from its own crystal (bcc V, relaxed in each semilocal method on a dense mesh), or from the vacuum, to the lowest site found in a cell. Any electrons go to or from the middle of that method's gap. A real contact sets another Fermi level, and each eV higher adds the charge × 1 eV, so a negative energy needn't mean that the metal dissolves. A charge is the whole cell's, and needn't be the guest's oxidation state. Its images are corrected by Kumagai and Oba's scheme. Charges from 0 to +3 were tried. A learned potential relaxed over 100 starts in a cell, in its voids and its bonds, and at each charge r²SCAN relaxed the lowest few and some others. In cell 2 r²SCAN also started from low sites found there for Cr. The guest replaces no atom, so a slow reaction with the film could end lower. A charge has values only if r²SCAN leaves no loose electron, hole or spin in the film in at least half of the cells, though the film's own bonds may take up or give a pair of electrons. A level under 0 or over the gap lies in a band. Two of the film's atoms count as bonded up to 0.33 Å over their covalent radii's sum, unless both are Si, Ge, B or P and they share two or more N, O or C neighbours. A bond is listed as broken or made only if their distance also changes by over 0.5 Å, and a metal's contacts with metals, Si or Ge aren't listed.", "stablest_charge_at_mid-gap": {"r²SCAN": "+1", "r²SCAN+rVV10": "+1", "PBEsol": "+1", "HSE06": "+1", "DD-PBE0": "+2"}, "its_mean_energy_of_solution_eV": {"from_its_crystal": {"r²SCAN": 0.83, "r²SCAN+rVV10": 0.73, "PBEsol": 1.67}, "from_the_free_atom": {"r²SCAN": -3.82, "r²SCAN+rVV10": -4.18, "PBEsol": -4.3, "HSE06": -3.6, "DD-PBE0": -4.41}}, "references'_moments_μB": {"the_free_atom": 5.0}, "mean_charge_levels_over_the_valence_edge_eV": {"r²SCAN": {"+3/+2": 0.08, "+2/+1": 2.31, "+1/0": 3.16}, "r²SCAN+rVV10": {"+3/+2": 0.09, "+2/+1": 2.29, "+1/0": 3.15}, "PBEsol": {"+3/+2": 0.21, "+2/+1": 1.65, "+1/0": 3.17}, "HSE06": {"+3/+2": 0.76, "+2/+1": 3.43, "+1/0": 3.91}, "DD-PBE0": {"+3/+2": 2.16, "+2/0": 5.6}}, "methods_agree_on": {"the_stablest_charge": false, "the_sign_from_its_crystal": true, "the_sign_from_the_free_atom": true}, "by_charge": {"0": {"mean_from_its_crystal_eV": {"r²SCAN+rVV10": 0.94, "PBEsol": 2.19}, "mean_from_the_free_atom_eV": {"r²SCAN": -3.66, "r²SCAN+rVV10": -3.97, "PBEsol": -3.79, "HSE06": -3.24, "DD-PBE0": -3.25}, "r²SCAN_lowest_sites": {"cell 1": {"film's_bonds_changed": {"broken": {"P–O": 1}}, "neighbours_Å": "O 1.98, O 2.02, O 2.10, O 2.25, O 2.27", "guest's_Bader_charge_e": 1.54, "cell's_moment_μB": 3.0, "guest's_Hirshfeld_moment_μB": 2.69, "highest_filled_level": {"over_the_film's_valence_edge_eV": 3.26, "share_on_the_guest": 0.82}, "lowest_empty_level": {"over_the_film's_valence_edge_eV": 5.18, "share_on_the_guest": 0.72}}, "cell 2": {"film's_bonds_changed": {"broken": {"P–O": 1}}, "neighbours_Å": "O 1.91, O 1.98, O 2.16, O 2.33", "guest's_Bader_charge_e": 1.48, "cell's_moment_μB": 3.0, "guest's_Hirshfeld_moment_μB": 2.68, "highest_filled_level": {"over_the_film's_valence_edge_eV": 3.62, "share_on_the_guest": 0.8}, "lowest_empty_level": {"over_the_film's_valence_edge_eV": 5.63, "share_on_the_guest": 0.74}}, "cell 3": {"film's_bonds_changed": {"broken": {"P–O": 1}}, "neighbours_Å": "O 2.00, O 2.01, O 2.11, O 2.36, O 2.48", "guest's_Bader_charge_e": 1.52, "cell's_moment_μB": 3.0, "guest's_Hirshfeld_moment_μB": 2.7, "highest_filled_level": {"over_the_film's_valence_edge_eV": 3.76, "share_on_the_guest": 0.81}}}}, "+1": {"mean_from_its_crystal_eV": {"r²SCAN": 0.83, "r²SCAN+rVV10": 0.73, "PBEsol": 1.67}, "mean_from_the_free_atom_eV": {"r²SCAN": -3.82, "r²SCAN+rVV10": -4.18, "PBEsol": -4.3, "HSE06": -3.6, "DD-PBE0": -3.68}, "r²SCAN_lowest_sites": {"cell 1": {"charge_correction_in_that_eV": 0.36, "film's_bonds_changed": {"broken": {"Si–O": 1, "P–O": 1}, "made": {"Si–O": 1}}, "neighbours_Å": "O 1.90, O 1.90, O 1.91, O 2.14, O 2.43, O 2.77", "guest's_Bader_charge_e": 1.95, "cell's_moment_μB": 2.0, "guest's_Hirshfeld_moment_μB": 1.82, "highest_filled_level": {"over_the_film's_valence_edge_eV": 1.52, "share_on_the_guest": 0.75}, "lowest_empty_level": {"over_the_film's_valence_edge_eV": 3.38, "share_on_the_guest": 0.75}}, "cell 2": {"charge_correction_in_that_eV": 0.43, "film's_bonds_changed": {"broken": {"P–O": 1}}, "guest's_Bader_charge_e": 1.88, "cell's_moment_μB": 2.0, "guest's_Hirshfeld_moment_μB": 1.86, "highest_filled_level": {"over_the_film's_valence_edge_eV": 0.83, "share_on_the_guest": 0.76}, "lowest_empty_level": {"over_the_film's_valence_edge_eV": 2.55, "share_on_the_guest": 0.76}}, "cell 3": {"charge_correction_in_that_eV": 0.4, "film's_bonds_changed": {"broken": {"Si–O": 1, "P–O": 1}, "made": {"Si–O": 1}}, "guest's_Bader_charge_e": 1.91, "cell's_moment_μB": 2.0, "guest's_Hirshfeld_moment_μB": 1.82, "highest_filled_level": {"over_the_film's_valence_edge_eV": 1.57, "share_on_the_guest": 0.75}, "lowest_empty_level": {"over_the_film's_valence_edge_eV": 3.46, "share_on_the_guest": 0.73}}}}, "+3": {"mean_from_its_crystal_eV": {"r²SCAN": 4.43, "r²SCAN+rVV10": 4.22, "PBEsol": 5.11}, "mean_from_the_free_atom_eV": {"r²SCAN+rVV10": -0.69, "PBEsol": -0.86, "HSE06": -0.68, "DD-PBE0": -1.54}, "r²SCAN_lowest_sites": {"cell 2": {"charge_correction_in_that_eV": 3.46, "film's_bonds_changed": {"broken": {"Si–O": 2}, "made": {"Si–O": 2}}, "neighbours_Å": "O 1.78, O 1.98, O 2.11, O 2.16, O 2.35", "guest's_Bader_charge_e": 1.98, "cell's_moment_μB": 2.0, "guest's_Hirshfeld_moment_μB": 1.86, "highest_filled_level": {"over_the_film's_valence_edge_eV": -1.49, "share_on_the_guest": 0.74}, "lowest_empty_level": {"over_the_film's_valence_edge_eV": -0.02, "share_on_the_guest": 0.8}}}}}, "run_times": ["the guest's starting places, by geometry alone, 3 runs: 8 to 12 s each on 4 vCPUs (AMD EPYC 9755).", "relaxations with a learned potential, and not DFT, 24 runs (111 atoms): 4 to 26 s each on one shared H100.", "relaxations at each charge, in r²SCAN at the searches' cutoff, in our DFT code, 3 runs (111 atoms): 207 to 220 s each on one H100.", "single points in r²SCAN, then r²SCAN+rVV10, then PBEsol, with the search for lower states, in our DFT code, 15 runs (110 to 111 atoms): 50 to 710 s each on 8 vCPUs (AMD EPYC, AMD EPYC 9755).", "single points in HSE06, then DD-PBE0, with the search for lower states, in our DFT code, 3 runs (110 atoms): 14 to 17 s each on one H200.", "relaxations of the film with the guest taken out, in r²SCAN at the searches' cutoff, in our DFT code, 3 runs (110 atoms): 364 to 501 s each on 4 vCPUs (AMD EPYC 9755).", "single points in r²SCAN, with the search for lower states, in our DFT code, 2 runs (110 atoms): 56 to 117 s each on 8 vCPUs (AMD EPYC 9755).", "single points in HSE06, then DD-PBE0, with the search for lower states, in our DFT code, 12 runs (111 atoms): 27 to 64 s each on one H100.", "relaxations at each charge, in r²SCAN at the searches' cutoff, in our DFT code, 5 runs (111 atoms): 182 to 902 s each on 4 vCPUs (AMD EPYC 9755).", "the free atom in r²SCAN, in our DFT code (1 atoms): 92 s on 8 vCPUs (AMD EPYC).", "the free atom in r²SCAN+rVV10, in our DFT code (1 atoms): 97 s on 8 vCPUs (AMD EPYC).", "the free atom in PBEsol, in our DFT code (1 atoms): 85 s on 8 vCPUs (AMD EPYC).", "the free atom in HSE06, in our DFT code (1 atoms): 114 s on 8 vCPUs (AMD EPYC).", "the free atom in DD-PBE0, in our DFT code (1 atoms): 535 s on 8 vCPUs (AMD EPYC 9755).", "the guest's own crystal, relaxed in r²SCAN, in our DFT code (1 atoms): 15 s on 8 vCPUs (AMD EPYC).", "the guest's own crystal, relaxed in r²SCAN+rVV10, in our DFT code (1 atoms): 14 s on 8 vCPUs (AMD EPYC).", "the guest's own crystal, relaxed in PBEsol, in our DFT code (1 atoms): 9 s on 8 vCPUs (AMD EPYC)."]}